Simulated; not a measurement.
{"formula": "Mg(OH)2", "space_group": "P-3m1", "property": "the optical frequencies, with the atoms that move in each", "method": {"name": "lattice dynamics at Γ, starting from the crystal as relaxed in vdW-DF3-opt2", "program": "VASP 6.6.1", "run_in": "vdW-DF3-opt2", "as_run": ["VASP calculated the vibrations at Γ from displacements in vdW-DF3-opt2, for the relaxed crystal."], "in_general": "The harmonic frequencies at the zone centre of the primitive cell are calculated in the ground state's own method and magnetic order, for a metal or an insulator. They leave out the longitudinal shift, anharmonicity and the rest of the zone, so they can't show that a crystal is stable. Against 15 or more crystals' measurements, r²SCAN's and HSE06's highest frequency was typically 2 or 3% off, more if soft. Our DFT code gives the force constants, or VASP the forces on displaced atoms, from which our own scripts take them. The scripts impose the crystal's symmetry and the acoustic sum rule, and find the modes."}, "notes": ["VASP calculated the vibrations at Γ from displacements in vdW-DF3-opt2, for the relaxed crystal."], "structure": {"cell": {"a": 3.158, "c": 4.646}, "sites": [["Mg", "1a", 0, 0, 0], ["O", "2d", "1/3", "2/3", 0.2239], ["H", "2d", "1/3", "2/3", 0.4332]], "relaxed_in": "vdW-DF3-opt2", "starting_structure": "a measured one from the Crystallography Open Database"}, "values": {"lowest_optical_vibration_at_Γ_in_cm⁻¹": 281, "highest_vibration_at_Γ_without_the_longitudinal_shift_in_cm⁻¹": 3658}, "notes_on_the_results": {"notes": ["Optical vibrations at Γ in cm⁻¹, each with the element that has the largest share of its kinetic energy: 281 (×2, 99% O), 365 (×2, 58% Mg), 396 (×2, 92% H), 450 (94% O), 475 (58% Mg), 837 (×2, 99% H), 3611 (94% H), 3658 (94% H). In a polar crystal these are the transverse frequencies.", "Each element's frequency in cm⁻¹, if one of its atoms moved in every primitive cell, all in step, with the other atoms held, as a root mean square over sites and directions: Mg 310, O 591 and H 2106. That leaves out the forces between an atom and its own copies, the nearest 3.2 Å away, so an atom that moved alone could be far faster. The root mean square of all the frequencies at Γ, with the three acoustic ones as zero, is 1390 cm⁻¹."]}, "run_times": {"this_calculation": ["VASP, vdW-DF3-opt2 forces in one displaced cell for Γ phonons, 5 runs (5 atoms, 245 k-points): 24 to 31 s each on 16 vCPUs (AMD EPYC), summing to 2.4 min."]}}